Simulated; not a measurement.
{"material": "amorphous HfTiO₄ on InAs", "family": "amorphous insulators on silicon, germanium and other cubic channels", "design": {"channel": "InAs", "host": "Ti", "guest": "Hf", "share": 0.5, "nitrogen": 0}, "what": "one periodic stack of amorphous HfTiO₄ and InAs(001), with two interfaces", "formula": "Hf25In48Ti25As40O112", "method": "A stack is periodic, with two abrupt interfaces on InAs(001), and has no native oxide, interlayer, hydrogen or fixed charge. Both of the channel's faces end in In. The insulator has just enough extra anions to take the electrons of the faces' cut bonds. The insulator was melted and quenched between the faces by the learned potential PET-MAD, with every mass set to 25 u, under restraints that keep the channel whole, its back bonds free of anions, the anions apart and the film unpolarised. Then r²SCAN relaxed it for up to about eight steps at one k-point, with the channel's inner planes held, and lined up the two sides by the potentials at their atoms. The insulator's edges are medians over 6 cells of the glass alone, which PET-MAD quenched and r²SCAN relaxed. They are from PBE0 with 1/ε∞ of exact exchange, in one snapshot of PET-MAD's zero-point and 300 K vibrations. The channel's edges are HSE06's at r²SCAN's lattice, with the valence edge raised as spin–orbit coupling raises r²SCAN's. The code is our DFT code, but for the channel's lattice and spin–orbit shift and the glass's ε∞, which are VASP's.", "check_against_measurements": {"summary": "This method failed its check, against internal photoemission from one group on 12 channels and photoemission from seven groups on silicon. Between channels, a change in the insulator's conduction edge over the channel's valence edge was 0.68 eV off (root mean square), where 0.5 was allowed and predicting no change gives 0.70. A change of insulator was 0.69 eV off for electrons, against 0.64, and 0.87 for holes, against 0.92. Without silica, both were about twice as far off as predicting no change. Against internal photoemission, the conduction edges of insulators other than silica lay 0.5 eV too low on silicon, on average, and 0.5 eV too high on germanium. Barriers for holes were 0.7 eV too high on average, and Al₂O₃'s and HfO₂'s on silicon 0.9 to 2.3 eV too high. Nine of the alloy channels weren't compared, SiGe among them. The channel's gap, which the barrier for electrons subtracts, is unchecked, as are the density, the permittivity and the bonds.", "properties": {}}, "caveats": ["The potential feels no long-range field, and it sets where the ions near the interface end up, and so the interface's dipole. Melting eight pairs again in r²SCAN moved their mean barriers by up to 0.7 eV, and the standard errors leave that out.", "A stack has a gap if r²SCAN gives it over 0.3 eV at its one k-point. The others are averaged in, and the mean is unsound if they are the majority.", "By our own rule, a cell is partly crystallised if its cations' strongest Bragg peak is over half a perfect crystal's. Glassy ones have 0.15 to 0.4 of it, and some lie between.", "The hybrid's gaps of these glasses can miss those of real films by about 2 eV either way. Silica's is 9.9 eV against a measured 8.9 (Afanas'ev and Stesmans, 2000)."], "this_stack": {"electron_barrier_ev": 2.074, "hole_barrier_ev": 2.819, "r2scan_gap_at_one_k_point_ev": 1.244}, "mean_of_all_stacks": {"electron_barrier_ev": 2.378, "hole_barrier_ev": 2.516, "percent_with_a_gap": 100.0}, "partly_crystallised": false, "strongest_bragg_peak_of_the_cations": 0.218, "mean_atom_of_the_channel_faces": {"bonds_to_insulator_anions": 2.562, "bonds_to_insulator_cations": 0.125, "bonds_along_the_face": 0.0, "share_with_under_four_bonds": 0.0}, "largest_force_left_ev_angstrom": 0.12, "quench_ps": 13.8, "structure_from_learned_potential": {"lattice_angstrom": [[12.219, 0.0, 0.0], [0.0, 12.219, 0.0], [0.0, 0.0, 31.165]], "sites_fractional": [["In", 0.9989, 0.969, 0.4991], ["In", 0.2712, 0.2846, 0.4887], ["In", 0.9728, 0.5132, 0.4747], ["In", 0.2624, 0.7866, 0.4891], ["In", 0.4848, 0.0045, 0.4837], ["In", 0.7329, 0.2287, 0.4893], ["In", 0.458, 0.4909, 0.5048], ["In", 0.7663, 0.8035, 0.4965], ["As", 0.113, 0.3727, 0.4399], ["As", 0.3697, 0.1412, 0.4368], ["As", 0.1192, 0.8781, 0.4363], ["As", 0.3756, 0.6314, 0.4444], ["As", 0.6197, 0.3884, 0.4508], ["As", 0.88, 0.1127, 0.4466], ["As", 0.6213, 0.8795, 0.4398], ["As", 0.8517, 0.6485, 0.4355], ["In", 0.9941, 0.2408, 0.3924], ["In", 0.25, 0.0032, 0.3911], ["In", 0.9992, 0.7488, 0.3895], ["In", 0.2493, 0.5034, 0.3936], ["In", 0.5083, 0.2601, 0.3932], ["In", 0.7509, 0.0015, 0.3924], ["In", 0.5009, 0.7476, 0.3924], ["In", 0.7437, 0.4975, 0.3929], ["As", 0.125, 0.125, 0.3431], ["As", 0.375, 0.375, 0.3431], ["As", 0.125, 0.625, 0.3431], ["As", 0.375, 0.875, 0.3431], ["As", 0.625, 0.125, 0.3431], ["As", 0.875, 0.375, 0.3431], ["As", 0.625, 0.625, 0.3431], ["As", 0.875, 0.875, 0.3431], ["In", 0.0, 0.0, 0.2941], ["In", 0.25, 0.25, 0.2941], ["In", 0.0, 0.5, 0.2941], ["In", 0.25, 0.75, 0.2941], ["In", 0.5, 0.0, 0.2941], ["In", 0.75, 0.25, 0.2941], ["In", 0.5, 0.5, 0.2941], ["In", 0.75, 0.75, 0.2941], ["As", 0.125, 0.375, 0.245], ["As", 0.375, 0.125, 0.245], ["As", 0.125, 0.875, 0.245], ["As", 0.375, 0.625, 0.245], ["As", 0.625, 0.375, 0.245], ["As", 0.875, 0.125, 0.245], ["As", 0.625, 0.875, 0.245], ["As", 0.875, 0.625, 0.245], ["In", 0.0, 0.25, 0.196], ["In", 0.25, 0.0, 0.196], ["In", 0.0, 0.75, 0.196], ["In", 0.25, 0.5, 0.196], ["In", 0.5, 0.25, 0.196], ["In", 0.75, 0.0, 0.196], ["In", 0.5, 0.75, 0.196], ["In", 0.75, 0.5, 0.196], ["As", 0.125, 0.125, 0.147], ["As", 0.375, 0.375, 0.147], ["As", 0.125, 0.625, 0.147], ["As", 0.375, 0.875, 0.147], ["As", 0.625, 0.125, 0.147], ["As", 0.875, 0.375, 0.147], ["As", 0.625, 0.625, 0.147], ["As", 0.875, 0.875, 0.147], ["In", 0.0017, 0.9966, 0.0969], ["In", 0.2541, 0.2435, 0.0979], ["In", 0.9988, 0.5018, 0.0987], ["In", 0.2494, 0.7506, 0.0983], ["In", 0.4987, 0.9995, 0.0979], ["In", 0.7481, 0.2547, 0.0974], ["In", 0.5084, 0.4937, 0.0979], ["In", 0.7542, 0.7479, 0.0989], ["As", 0.1288, 0.3765, 0.0502], ["As", 0.3722, 0.1151, 0.0467], ["As", 0.1166, 0.8603, 0.0467], ["As", 0.3816, 0.6281, 0.0513], ["As", 0.6484, 0.3936, 0.0478], ["As", 0.8733, 0.1243, 0.0487], ["As", 0.6345, 0.8813, 0.0503], ["As", 0.8904, 0.6381, 0.0503], ["In", 0.0213, 0.2319, 0.0059], ["In", 0.2338, 0.9875, 0.9988], ["In", 0.9814, 0.7662, 0.9865], ["In", 0.2746, 0.4834, 0.0062], ["In", 0.51, 0.2581, 0.013], ["In", 0.7377, 0.0163, 0.9973], ["In", 0.5387, 0.7256, 0.0086], ["In", 0.7891, 0.5345, 0.9895], ["Ti", 0.2463, 0.3829, 0.6279], ["Hf", 0.6245, 0.2543, 0.821], ["Ti", 0.2814, 0.6628, 0.8172], ["Ti", 0.6778, 0.0454, 0.5547], ["Hf", 0.4336, 0.3356, 0.7256], ["O", 0.8664, 0.5034, 0.5402], ["O", 0.242, 0.1971, 0.5469], ["O", 0.7115, 0.9042, 0.7253], ["O", 0.237, 0.7172, 0.876], ["Hf", 0.3614, 0.1674, 0.8809], ["O", 0.5201, 0.2888, 0.7744], ["O", 0.4276, 0.217, 0.9356], ["O", 0.2671, 0.5335, 0.6083], ["O", 0.6127, 0.1141, 0.5075], ["Hf", 0.4157, 0.9067, 0.8079], ["O", 0.6462, 0.6271, 0.9732], ["O", 0.0792, 0.0844, 0.54], ["O", 0.5232, 0.7602, 0.7343], ["Hf", 0.0785, 0.1617, 0.6746], ["Hf", 0.9688, 0.4568, 0.8206], ["O", 0.8936, 0.6443, 0.9504], ["O", 0.8813, 0.3885, 0.8708], ["Hf", 0.1074, 0.9282, 0.7413], ["O", 0.8947, 0.3931, 0.6174], ["O", 0.4452, 0.1872, 0.6931], ["Ti", 0.6665, 0.7544, 0.7249], ["O", 0.9532, 0.0223, 0.8867], ["Ti", 0.9764, 0.4536, 0.5779], ["O", 0.2493, 0.0039, 0.7696], ["Hf", 0.3619, 0.6828, 0.5986], ["O", 0.4094, 0.386, 0.9904], ["O", 0.6234, 0.0051, 0.6161], ["Hf", 0.3464, 0.0525, 0.7099], ["O", 0.9119, 0.6997, 0.674], ["O", 0.6728, 0.5049, 0.7654], ["O", 0.2233, 0.151, 0.7027], ["O", 0.9804, 0.1628, 0.6152], ["O", 0.0105, 0.2866, 0.7017], ["O", 0.0284, 0.0224, 0.7039], ["O", 0.0689, 0.461, 0.9397], ["Ti", 0.8565, 0.2427, 0.6015], ["Ti", 0.478, 0.9356, 0.595], ["Ti", 0.0376, 0.6869, 0.7606], ["Ti", 0.7007, 0.8089, 0.8259], ["O", 0.2864, 0.5062, 0.9401], ["O", 0.117, 0.7121, 0.9427], ["Ti", 0.2029, 0.5299, 0.5508], ["O", 0.0853, 0.7686, 0.7143], ["Ti", 0.7547, 0.5992, 0.5626], ["O", 0.4526, 0.6429, 0.6552], ["O", 0.4852, 0.4952, 0.721], ["Ti", 0.4374, 0.8871, 0.9133], ["O", 0.3923, 0.0693, 0.5733], ["O", 0.4868, 0.0235, 0.9154], ["O", 0.9713, 0.299, 0.5514], ["Hf", 0.2267, 0.3665, 0.8261], ["O", 0.1322, 0.4025, 0.5758], ["Ti", 0.0714, 0.0784, 0.925], ["O", 0.8429, 0.3962, 0.9521], ["Hf", 0.0784, 0.6704, 0.6577], ["O", 0.0759, 0.5273, 0.6943], ["O", 0.8856, 0.369, 0.7787], ["Ti", 0.2612, 0.8971, 0.6409], ["O", 0.4581, 0.8232, 0.8623], ["O", 0.367, 0.3248, 0.6087], ["O", 0.1649, 0.6268, 0.7798], ["O", 0.8204, 0.9067, 0.8327], ["Hf", 0.8275, 0.922, 0.9073], ["O", 0.1909, 0.111, 0.8937], ["O", 0.9543, 0.8042, 0.8828], ["O", 0.2971, 0.8885, 0.9388], ["O", 0.4639, 0.0138, 0.7573], ["O", 0.826, 0.7142, 0.5868], ["O", 0.5497, 0.2126, 0.5962], ["O", 0.6897, 0.7981, 0.6582], ["Ti", 0.8707, 0.7918, 0.6341], ["Hf", 0.1647, 0.5739, 0.9046], ["O", 0.0368, 0.5905, 0.6018], ["Ti", 0.9884, 0.3624, 0.9135], ["O", 0.0158, 0.8006, 0.6145], ["O", 0.7962, 0.4414, 0.6958], ["O", 0.8365, 0.5791, 0.8293], ["Hf", 0.4275, 0.4028, 0.9264], ["O", 0.9533, 0.5676, 0.7624], ["Hf", 0.237, 0.0125, 0.5532], ["O", 0.2783, 0.3915, 0.6859], ["O", 0.518, 0.7867, 0.9443], ["O", 0.4011, 0.9692, 0.6544], ["O", 0.7319, 0.5564, 0.8996], ["O", 0.5899, 0.3417, 0.9329], ["O", 0.1838, 0.003, 0.616], ["Ti", 0.4187, 0.2251, 0.5697], ["O", 0.5129, 0.1779, 0.8561], ["O", 0.2985, 0.8042, 0.7968], ["O", 0.3267, 0.9421, 0.5036], ["O", 0.3461, 0.0108, 0.8483], ["O", 0.7736, 0.9522, 0.535], ["O", 0.8416, 0.9435, 0.6461], ["O", 0.5977, 0.9064, 0.8064], ["O", 0.2791, 0.4581, 0.5113], ["Hf", 0.5977, 0.204, 0.6568], ["O", 0.2454, 0.5239, 0.849], ["O", 0.1323, 0.9111, 0.859], ["O", 0.4951, 0.5421, 0.9059], ["O", 0.0209, 0.5824, 0.8672], ["Hf", 0.051, 0.7387, 0.5552], ["O", 0.6573, 0.4122, 0.8417], ["O", 0.16, 0.2511, 0.6262], ["O", 0.0817, 0.3613, 0.8611], ["O", 0.1354, 0.8745, 0.538], ["O", 0.9964, 0.2226, 0.9366], ["Ti", 0.428, 0.6303, 0.727], ["O", 0.3971, 0.6161, 0.7866], ["Ti", 0.7067, 0.9533, 0.6637], ["O", 0.0428, 0.0191, 0.7979], ["O", 0.436, 0.596, 0.5556], ["O", 0.9372, 0.8057, 0.5161], ["Hf", 0.5951, 0.1569, 0.9214], ["O", 0.3406, 0.3351, 0.8762], ["O", 0.3378, 0.8629, 0.5865], ["Hf", 0.9385, 0.4204, 0.7232], ["Ti", 0.6591, 0.4757, 0.7097], ["Hf", 0.8818, 0.6553, 0.8881], ["Hf", 0.2072, 0.4858, 0.7329], ["O", 0.1053, 0.4172, 0.7799], ["Hf", 0.1892, 0.0516, 0.8263], ["Ti", 0.6938, 0.55, 0.82], ["O", 0.7578, 0.2171, 0.6423], ["O", 0.7724, 0.1812, 0.5566], ["O", 0.1304, 0.115, 0.9805], ["O", 0.8639, 0.8888, 0.9678], ["Ti", 0.9823, 0.9121, 0.8368], ["O", 0.4334, 0.308, 0.5212], ["O", 0.6501, 0.5718, 0.604], ["O", 0.3131, 0.3893, 0.7688], ["O", 0.2535, 0.2019, 0.8237], ["O", 0.289, 0.6171, 0.7119], ["O", 0.6225, 0.1485, 0.9849], ["Ti", 0.0872, 0.2197, 0.5717], ["O", 0.6994, 0.1378, 0.7892], ["O", 0.6446, 0.0777, 0.6957], ["O", 0.0702, 0.5816, 0.5226], ["O", 0.5191, 0.7835, 0.6032], ["O", 0.7374, 0.7801, 0.8887], ["O", 0.6897, 0.6618, 0.52], ["O", 0.5496, 0.9445, 0.5446], ["O", 0.2274, 0.6875, 0.5502], ["O", 0.7359, 0.7332, 0.7768], ["O", 0.2367, 0.9195, 0.6986], ["Ti", 0.1706, 0.8303, 0.9103], ["Hf", 0.6003, 0.6585, 0.91], ["Ti", 0.59, 0.6784, 0.6366], ["O", 0.7138, 0.0254, 0.9276], ["O", 0.6544, 0.6223, 0.6915], ["Hf", 0.7319, 0.3844, 0.9034], ["O", 0.012, 0.8146, 0.7895], ["O", 0.091, 0.9337, 0.9437], ["O", 0.2225, 0.7447, 0.6387], ["Hf", 0.6292, 0.0235, 0.7574], ["O", 0.5874, 0.346, 0.6877], ["O", 0.6173, 0.6703, 0.8403], ["O", 0.7102, 0.2265, 0.8812]]}, "structure_after_r2scan": {"lattice_angstrom": [[12.219, 0.0, 0.0], [0.0, 12.219, 0.0], [0.0, 0.0, 31.165]], "sites_fractional": [["In", 0.0024, 0.9768, 0.4915], ["In", 0.2686, 0.2858, 0.4909], ["In", 0.9772, 0.5204, 0.4744], ["In", 0.2572, 0.7766, 0.4911], ["In", 0.4792, 0.0014, 0.4841], ["In", 0.7272, 0.2252, 0.4894], ["In", 0.4561, 0.4854, 0.5085], ["In", 0.7586, 0.8133, 0.4964], ["As", 0.1125, 0.3744, 0.4417], ["As", 0.3669, 0.1428, 0.4382], ["As", 0.1259, 0.8744, 0.4351], ["As", 0.3762, 0.626, 0.4466], ["As", 0.6184, 0.3877, 0.4517], ["As", 0.8758, 0.1157, 0.4452], ["As", 0.6162, 0.8802, 0.4392], ["As", 0.8497, 0.6516, 0.436], ["In", 0.9945, 0.243, 0.3925], ["In", 0.2525, 0.005, 0.3912], ["In", 0.9984, 0.748, 0.3898], ["In", 0.25, 0.5036, 0.3945], ["In", 0.5078, 0.2593, 0.3942], ["In", 0.7492, 0.0002, 0.392], ["In", 0.4972, 0.7427, 0.393], ["In", 0.7448, 0.498, 0.3938], ["As", 0.125, 0.125, 0.3431], ["As", 0.375, 0.375, 0.3431], ["As", 0.125, 0.625, 0.3431], ["As", 0.375, 0.875, 0.3431], ["As", 0.625, 0.125, 0.3431], ["As", 0.875, 0.375, 0.3431], ["As", 0.625, 0.625, 0.3431], ["As", 0.875, 0.875, 0.3431], ["In", 0.0, 0.0, 0.2941], ["In", 0.25, 0.25, 0.2941], ["In", 0.0, 0.5, 0.2941], ["In", 0.25, 0.75, 0.2941], ["In", 0.5, 0.0, 0.2941], ["In", 0.75, 0.25, 0.2941], ["In", 0.5, 0.5, 0.2941], ["In", 0.75, 0.75, 0.2941], ["As", 0.125, 0.375, 0.245], ["As", 0.375, 0.125, 0.245], ["As", 0.125, 0.875, 0.245], ["As", 0.375, 0.625, 0.245], ["As", 0.625, 0.375, 0.245], ["As", 0.875, 0.125, 0.245], ["As", 0.625, 0.875, 0.245], ["As", 0.875, 0.625, 0.245], ["In", 0.0, 0.25, 0.196], ["In", 0.25, 0.0, 0.196], ["In", 0.0, 0.75, 0.196], ["In", 0.25, 0.5, 0.196], ["In", 0.5, 0.25, 0.196], ["In", 0.75, 0.0, 0.196], ["In", 0.5, 0.75, 0.196], ["In", 0.75, 0.5, 0.196], ["As", 0.125, 0.125, 0.147], ["As", 0.375, 0.375, 0.147], ["As", 0.125, 0.625, 0.147], ["As", 0.375, 0.875, 0.147], ["As", 0.625, 0.125, 0.147], ["As", 0.875, 0.375, 0.147], ["As", 0.625, 0.625, 0.147], ["As", 0.875, 0.875, 0.147], ["In", 0.0029, 0.9945, 0.0964], ["In", 0.2546, 0.2424, 0.0974], ["In", 0.0001, 0.5, 0.0984], ["In", 0.2499, 0.7495, 0.0982], ["In", 0.4982, 0.9996, 0.0977], ["In", 0.7489, 0.2537, 0.0968], ["In", 0.5091, 0.4926, 0.0973], ["In", 0.7557, 0.7464, 0.0988], ["As", 0.1272, 0.3722, 0.049], ["As", 0.3701, 0.1112, 0.0457], ["As", 0.113, 0.853, 0.0465], ["As", 0.38, 0.6252, 0.0505], ["As", 0.6477, 0.3908, 0.0464], ["As", 0.8715, 0.1193, 0.048], ["As", 0.6333, 0.8778, 0.0504], ["As", 0.8892, 0.634, 0.0497], ["In", 0.02, 0.2254, 0.0052], ["In", 0.2323, 0.9788, 0.9989], ["In", 0.979, 0.7597, 0.985], ["In", 0.274, 0.4791, 0.0053], ["In", 0.5085, 0.2532, 0.0122], ["In", 0.7368, 0.009, 0.9966], ["In", 0.5404, 0.7194, 0.0092], ["In", 0.7871, 0.5283, 0.9888], ["Ti", 0.2482, 0.3729, 0.6272], ["Hf", 0.624, 0.2405, 0.8214], ["Ti", 0.2844, 0.6502, 0.8164], ["Ti", 0.6671, 0.0473, 0.5572], ["Hf", 0.4348, 0.3215, 0.7255], ["O", 0.8771, 0.4987, 0.5375], ["O", 0.2421, 0.1909, 0.5473], ["O", 0.7106, 0.8883, 0.724], ["O", 0.2361, 0.7081, 0.8754], ["Hf", 0.3578, 0.1585, 0.8814], ["O", 0.5216, 0.2774, 0.7742], ["O", 0.4239, 0.2102, 0.9359], ["O", 0.2664, 0.5237, 0.6082], ["O", 0.6077, 0.1109, 0.5076], ["Hf", 0.4184, 0.896, 0.81], ["O", 0.6449, 0.6215, 0.9725], ["O", 0.0814, 0.0755, 0.5383], ["O", 0.5282, 0.7435, 0.7326], ["Hf", 0.0796, 0.1489, 0.6733], ["Hf", 0.9676, 0.4462, 0.8201], ["O", 0.8907, 0.636, 0.9495], ["O", 0.8792, 0.3789, 0.8703], ["Hf", 0.1044, 0.9163, 0.741], ["O", 0.8895, 0.3803, 0.6171], ["O", 0.4465, 0.1717, 0.6938], ["Ti", 0.6709, 0.737, 0.7236], ["O", 0.9503, 0.0122, 0.8862], ["Ti", 0.9748, 0.4355, 0.5777], ["O", 0.2445, 0.9941, 0.769], ["Hf", 0.3693, 0.6703, 0.5991], ["O", 0.4091, 0.3829, 0.9898], ["O", 0.6188, 0.9956, 0.6186], ["Hf", 0.3436, 0.0382, 0.7109], ["O", 0.9109, 0.6787, 0.6698], ["O", 0.6742, 0.4933, 0.764], ["O", 0.224, 0.1396, 0.7015], ["O", 0.9811, 0.1514, 0.6142], ["O", 0.013, 0.2744, 0.7003], ["O", 0.0281, 0.0116, 0.7037], ["O", 0.0664, 0.4537, 0.9392], ["Ti", 0.8547, 0.2301, 0.6015], ["Ti", 0.4732, 0.9276, 0.5971], ["Ti", 0.0398, 0.676, 0.76], ["Ti", 0.7011, 0.7942, 0.8248], ["O", 0.2838, 0.4977, 0.9388], ["O", 0.1147, 0.7016, 0.9418], ["Ti", 0.1937, 0.5337, 0.5522], ["O", 0.0797, 0.7552, 0.7123], ["Ti", 0.7676, 0.5985, 0.5591], ["O", 0.4613, 0.6261, 0.6556], ["O", 0.4874, 0.4797, 0.7207], ["Ti", 0.4355, 0.8786, 0.9149], ["O", 0.3844, 0.0618, 0.5763], ["O", 0.482, 0.0163, 0.9162], ["O", 0.9683, 0.2882, 0.551], ["Hf", 0.2254, 0.3557, 0.8255], ["O", 0.1288, 0.3907, 0.5745], ["Ti", 0.0683, 0.0675, 0.9252], ["O", 0.8417, 0.3883, 0.9514], ["Hf", 0.0813, 0.656, 0.655], ["O", 0.078, 0.5138, 0.6927], ["O", 0.8878, 0.3567, 0.778], ["Ti", 0.2579, 0.8838, 0.6414], ["O", 0.4622, 0.8136, 0.8643], ["O", 0.3716, 0.3148, 0.6099], ["O", 0.1694, 0.6172, 0.7778], ["O", 0.82, 0.8944, 0.8316], ["Hf", 0.8232, 0.9131, 0.9062], ["O", 0.1884, 0.0994, 0.8941], ["O", 0.9511, 0.7935, 0.8824], ["O", 0.2942, 0.8788, 0.9391], ["O", 0.4634, 0.9989, 0.7576], ["O", 0.8537, 0.7131, 0.5791], ["O", 0.5516, 0.1947, 0.5948], ["O", 0.6972, 0.7834, 0.6556], ["Ti", 0.8741, 0.7808, 0.6336], ["Hf", 0.1624, 0.5648, 0.9032], ["O", 0.0442, 0.5783, 0.5972], ["Ti", 0.9855, 0.3545, 0.9134], ["O", 0.0203, 0.7927, 0.6166], ["O", 0.7985, 0.4242, 0.6957], ["O", 0.8334, 0.5666, 0.8288], ["Hf", 0.4251, 0.3954, 0.9257], ["O", 0.9549, 0.5571, 0.7618], ["Hf", 0.2343, 0.0011, 0.554], ["O", 0.2796, 0.38, 0.6848], ["O", 0.517, 0.7793, 0.9454], ["O", 0.3979, 0.9568, 0.6556], ["O", 0.7279, 0.5471, 0.8998], ["O", 0.5874, 0.3334, 0.9321], ["O", 0.18, 0.9908, 0.6169], ["Ti", 0.4174, 0.2153, 0.57], ["O", 0.51, 0.169, 0.8564], ["O", 0.3036, 0.7937, 0.7976], ["O", 0.3223, 0.9354, 0.5041], ["O", 0.3446, 0.0015, 0.8479], ["O", 0.7588, 0.9485, 0.5406], ["O", 0.8441, 0.9314, 0.6469], ["O", 0.598, 0.8913, 0.8059], ["O", 0.2763, 0.4582, 0.5152], ["Hf", 0.5956, 0.1867, 0.6567], ["O", 0.245, 0.5146, 0.8479], ["O", 0.1297, 0.9004, 0.8588], ["O", 0.493, 0.5347, 0.905], ["O", 0.0189, 0.574, 0.866], ["Hf", 0.025, 0.7432, 0.5528], ["O", 0.657, 0.3998, 0.8409], ["O", 0.1615, 0.2408, 0.6252], ["O", 0.0807, 0.3549, 0.8605], ["O", 0.1353, 0.8571, 0.5392], ["O", 0.9957, 0.2144, 0.9362], ["Ti", 0.4313, 0.6153, 0.7251], ["O", 0.3981, 0.6029, 0.7853], ["Ti", 0.7084, 0.9399, 0.6639], ["O", 0.0403, 0.007, 0.7975], ["O", 0.4615, 0.5819, 0.5622], ["O", 0.9295, 0.8243, 0.511], ["Hf", 0.5927, 0.1482, 0.9214], ["O", 0.3385, 0.326, 0.8755], ["O", 0.3374, 0.8535, 0.5873], ["Hf", 0.9421, 0.408, 0.7229], ["Ti", 0.6615, 0.4601, 0.7082], ["Hf", 0.8788, 0.645, 0.8874], ["Hf", 0.2089, 0.4741, 0.7321], ["O", 0.1052, 0.4082, 0.7789], ["Hf", 0.1871, 0.0406, 0.826], ["Ti", 0.6913, 0.5365, 0.8189], ["O", 0.7563, 0.1993, 0.6416], ["O", 0.7691, 0.1792, 0.5558], ["O", 0.1261, 0.1043, 0.9807], ["O", 0.8603, 0.8814, 0.9665], ["Ti", 0.9796, 0.902, 0.8362], ["O", 0.4316, 0.303, 0.5226], ["O", 0.6746, 0.5697, 0.6028], ["O", 0.3127, 0.3757, 0.7679], ["O", 0.2486, 0.1915, 0.824], ["O", 0.2922, 0.6038, 0.7101], ["O", 0.6219, 0.1423, 0.9845], ["Ti", 0.0885, 0.2113, 0.5713], ["O", 0.6951, 0.1206, 0.7903], ["O", 0.6482, 0.0648, 0.6965], ["O", 0.078, 0.6089, 0.517], ["O", 0.52, 0.7763, 0.6054], ["O", 0.7343, 0.7698, 0.8879], ["O", 0.6955, 0.6637, 0.5194], ["O", 0.5403, 0.9446, 0.546], ["O", 0.2569, 0.6724, 0.5491], ["O", 0.7388, 0.7197, 0.7757], ["O", 0.2348, 0.9049, 0.6993], ["Ti", 0.1691, 0.8194, 0.9099], ["Hf", 0.5971, 0.652, 0.9091], ["Ti", 0.5954, 0.6663, 0.6349], ["O", 0.7095, 0.0159, 0.9265], ["O", 0.6604, 0.6068, 0.6896], ["Hf", 0.7298, 0.376, 0.9031], ["O", 0.0144, 0.8033, 0.7891], ["O", 0.0881, 0.923, 0.9435], ["O", 0.2255, 0.731, 0.6389], ["Hf", 0.6282, 0.0082, 0.757], ["O", 0.5883, 0.3307, 0.6864], ["O", 0.6165, 0.6586, 0.839], ["O", 0.7091, 0.2169, 0.8814]]}, "definitions": "The barrier for holes is the channel's valence edge less the insulator's, and that for electrons is the insulator's conduction edge less the channel's. By our own rule, the glass's valence edge passes over one filled level for every 20 anions, which in oxides usually puts it 0.2 to 0.7 eV under the highest, and with nitrogen can put it further. Its conduction edge passes over up to as many empty levels that are spread over fewer than ten atoms.", "run_times": ["r²SCAN and HSE06 on the channel's crystal in our DFT code (8 atoms): 52 s on 16 vCPUs (AMD EPYC).", "melt, quench and vibrations of the glass with PET-MAD, 6 runs (102 atoms): 2,140 to 2,190 s each on 4 vCPUs (AMD EPYC).", "r²SCAN relaxation of the glass in our DFT code, 6 runs (102 atoms): 198 to 529 s each on 16 vCPUs (AMD EPYC, Intel Xeon).", "levels of the glass in our DFT code, once with HSE06 and twice with dielectric-dependent PBE0, 6 runs (102 atoms): 435 to 1,007 s each on 16 vCPUs (AMD EPYC, Intel Xeon).", "melt and quench of the insulator on the channel with PET-MAD, 10 runs (250 atoms): 838 to 1,617 s each on 16 vCPUs (AMD EPYC, Intel Xeon).", "r²SCAN relaxation of the stack in our DFT code, 10 runs (250 atoms): 435 to 1,362 s each on 16 vCPUs (AMD EPYC, Intel Xeon)."]}